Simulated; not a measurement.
{"formula": "NaNi2P3O10", "space_group": "P2_1/m", "property": "relaxed structure and formation energy", "method": {"name": "r²SCAN+U (U = 2.4 eV on Ni)", "program": "dft", "known_error": "On oxides and halides with a U in our tests, it missed measured formation enthalpies by 0.03 eV per atom and volumes by 1% on average. Its competing phases and elements may have used any of our builds. Put on one zero, their energies agreed within 0.13 meV per atom in nine of ten, but about one magnetic run in fifty ended in another state."}, "notes": ["A learned potential took the relaxation's first steps, and DFT finished it. No distortion of lower symmetry was looked for, except any that an order of spins or orbitals brings, so the crystal may be unstable against one.", "The hull is built from a list of measured and predicted phases of these elements, in the same method. Most of those were relaxed by a learned potential and then loosely by DFT, which in a few left the potential's cell as it was.", "The energies of the metals with a U, and of O₂, F₂ and Cl₂, each have a shift that is fitted to measured formation enthalpies.", "A label such as P1 counts that element's sites, in the structure's order.", "The formation energy is relative to bcc Na, Ni's fitted energy, black P (measured enthalpies usually start from red P or else from white P, which lies higher) and O₂'s fitted energy.", "Our list of phases has no other structure of this formula, so none was compared.", "The relaxed crystal is itself among the listed phases, one from the Materials Project.", "In our tests on oxides of divalent Mn or Ni, the gap in r²SCAN with a U was mostly too narrow, by up to 1.8 eV.", "r²SCAN+U can choose the wrong magnetic order, or give one to a crystal that really has none."], "values": {"formation_energy_eV_per_atom": -2.225, "energy_above_hull_meV_per_atom": 2, "band_gap_eV": 4.34, "gap_is_direct": false, "least_direct_gap_eV": 4.38, "density_g_per_cm3": 3.74, "volume_Å3_per_atom": 10.9, "magnetic_order": "antiferromagnetic", "kind_of_order_is_decided_in_this_method": true, "net_moment_μB_per_formula_unit": 0.0, "dimensions_of_bonding": 3, "is_polar": false, "nearest_neighbours_Å": {"P–O": 1.49, "Ni–O": 2.05, "Na–O": 2.2}, "neighbours": {"Na": "6 O (2 at 2.20, 2 at 2.24 and 2 at 3.01 Å) [2 more O at 3.19 Å]", "Ni": "6 O at 2.05 to 2.12 Å [NiO₆ octahedron, angles 82 to 107°]", "P1, P2 and P3": "4 O at 1.49 to 1.65 Å", "O1, O4 and O6": "1 P at 1.53 Å and 2 Ni at 2.05 to 2.12 Å", "O2": "2 P at 1.60 and 1.65 Å (137° apart) and 2 Na at 3.01 Å", "O3": "2 P at 1.58 and 1.60 Å (135° apart)", "O5 and O7": "1 P at 1.49 to 1.51 Å, 1 Ni at 2.06 to 2.09 Å and 1 Na at 2.20 to 2.24 Å"}, "shortest_distances_of_other_pairs_Å": {"Ni–Ni": 3.01, "Na–Ni": 3.11, "Na–P": 3.22}, "lowest_mixture_of_other_formulas": [{"formula": "NaNiP3O9", "space_group": "Pcca", "share_of_atoms": 0.375, "formation_energy_eV_per_atom": -2.328, "structure_is_from": "the Materials Project"}, {"formula": "Na4Ni5(PO4)2(P2O7)2", "space_group": "P2_1/c", "share_of_atoms": 0.33, "formation_energy_eV_per_atom": -2.227, "structure_is_from": "the Materials Project"}, {"formula": "Ni2P2O7", "space_group": "P2_1/c", "share_of_atoms": 0.295, "formation_energy_eV_per_atom": -2.1, "structure_is_from": "the Materials Project"}], "energy_above_that_mixture_meV_per_atom": 2}, "structure": {"cell": {"a": 4.668, "b": 8.422, "c": 8.958, "beta": 97.99}, "sites": [["Na", "2a", 0, 0, 0], ["Ni", "4f", 0.0456, 0.0713, 0.3428], ["P", "2e", 0.3355, 0.25, 0.8143], ["P", "2e", 0.4817, 0.25, 0.1535], ["P", "2e", 0.6065, 0.25, 0.5375], ["O", "2e", 0.2967, 0.25, 0.4566], ["O", "2e", 0.5344, 0.25, 0.9755], ["O", "2e", 0.5889, 0.25, 0.7147], ["O", "2e", 0.7961, 0.25, 0.2306], ["O", "4f", 0.166, 0.0992, 0.7961], ["O", "4f", 0.2302, 0.5983, 0.49], ["O", "4f", 0.3206, 0.0991, 0.1788]], "relaxed_in": "r²SCAN+U (U = 2.4 eV on Ni)", "before_relaxation": {"source": "a calculated one from the Materials Project", "space_group": "P2_1/m", "cell": {"a": 4.7, "b": 8.527, "c": 9.038, "beta": 98.02}, "sites": [["Na", "2a", 0, 0, 0], ["Ni", "4f", 0.043, 0.071, 0.342], ["P", "2e", 0.3338, 0.25, 0.8151], ["P", "2e", 0.4767, 0.25, 0.1535], ["P", "2e", 0.6078, 0.25, 0.5368], ["O", "2e", 0.3013, 0.25, 0.4513], ["O", "2e", 0.5351, 0.25, 0.9759], ["O", "2e", 0.5829, 0.25, 0.7131], ["O", "2e", 0.7898, 0.25, 0.2335], ["O", "4f", 0.1646, 0.0994, 0.7976], ["O", "4f", 0.2264, 0.5987, 0.4881], ["O", "4f", 0.3152, 0.0994, 0.1772]]}}, "notes_on_the_results": {"notes": ["Through its 6 O, Na shares edges with 2 Ni, and corners with 2 Na (Na–O–Na 89°) and 8 P. Through its 6 O, Ni shares edges with 1 Na and 2 Ni, and corners with 6 P. Through its 4 O, P1 shares corners with 4 Na, 2 Ni and 2 P (P–O–P 135 to 137°). Through its 4 O, P2 shares corners with 4 Na, 4 Ni and 1 P (P–O–P 137°). Through its 4 O, P3 shares corners with 6 Ni and 1 P (P–O–P 135°).", "Occupations of the d shells' natural orbitals, out of 1 for each spin, with U = 2.4 eV on Ni: Ni, majority 1.00 × 4, 0.99 and minority 1.00 × 3, 0.11 × 2.", "The band gap is indirect, from the zone-boundary point k = (0.5, 0, 0) to Γ. The least direct gap lies at the zone-boundary point k = (0.5, 0, −0.5). Here k is in the reciprocal axes of the conventional cell."]}, "run_times": {"relaxation_and_ground_state": ["The learned potential PET-OMat, first guess at the structure, which DFT may not use (32 atoms): 16 s on 4 vCPUs (AMD EPYC).", "r²SCAN+U single point, 22 runs (spin-polarised): from 12 s (64 atoms, 16 k-points, light settings) to 1.8 min (32 atoms, 108 k-points) on 16 vCPUs (Intel Xeon), summing to 9.4 min.", "r²SCAN+U single point (32 atoms, 45 k-points, light settings): 29 s on 4 vCPUs (Intel Xeon).", "r²SCAN+U relaxation (32 atoms, 45 k-points, spin-polarised, 6 steps): 19 s on 16 vCPUs (AMD EPYC).", "r²SCAN+U single point with band energies, 2 runs (32 atoms, 108 k-points, spin-polarised): 85 s (bands at 76 k-points) and 1.9 min (bands at 112 k-points) on 16 vCPUs (Intel Xeon).", "Together these used 3.5 vCPU-hours."]}}